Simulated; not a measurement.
{"material": "amorphous Ge₄₅Si₁₈Se₃₇", "family": "selector and phase-change alloys", "design": {"base": "Ge", "second": "Se", "second_percent": 37, "third": "Si", "third_percent": 18, "fourth": null, "fourth_percent": 0}, "nominal_atomic_percent": {"Ge": 45.0, "Se": 37.0, "Si": 18.0}, "method": "A learned potential (a NEP) cooled 6 melts of about 100 atoms (starting temperature 1200 K) at 0.7 K/ps, under 0.3 GPa, and another, PET-MAD, annealed them. r²SCAN+rVV10 then relaxed each glass's atoms and volume at 0 K. The melts were cooled under a load, which was chosen to bring six trial glasses near their measured densities. So fast a quench leaves more disorder than a real glass has, and the composition may really crystallise or unmix. The cells were relaxed in r²SCAN+rVV10 at one k-point, without spin, first by VASP and then more tightly by our DFT code, which moved a cell's atoms by up to 0.98 Å. The density, the neighbours, the spectrum and HSE06's levels are our DFT code's, of the cells as it left them. The moduli, the formation energy and any dielectric constant are VASP's, of the cells as VASP had left them. A cell counts as relaxed if no force is over 0.15 eV/Å. A learned potential proposes how the ions follow a strain or a field, and directions in which it slides are pinned. That can leave one cell's modulus a fifth too high. The moduli are Voigt's averages, an upper bound. Neighbours are counted within 0.4 Å of the sum of their covalent radii but not across four-membered rings, and their means are over the atoms. The mean bond length averages each kind of bond's median. The formation energy is from the elements' crystals and molecules, whose runs had their own cutoff and k-meshes, with no correction. The electrons' responses are plain r²SCAN's. The spectrum is our DFT code's, of independent electrons on a 2×2×2 mesh, with the empty bands raised by HSE06's shift. Tauc's line is fitted where α is 100,000 to 400,000 per cm. The index is at 1550 nm, from that spectrum alone. The index leaves out the defects' absorption, below the Tauc gap or under 0.25 eV in r²SCAN. From that cut up to the foot of the range of Tauc's fit, or to 0.2 eV above the cut if that is higher, ε₂ is capped by a curve of Tauc's form, (1 − cut/E)², which is scaled to meet the spectrum there, so that ε₂ falls to zero with no step. That shape is a choice. The index's standard error holds the cut and the cap still. A nearly gapless cell's index can be a fifth from the others'. In plain r²SCAN the mean gap of the cells is 0.57 eV at Γ, but 0.37 eV on the spectrum's mesh, so a gap at Γ can overstate a cell's band gap.", "check_against_measurements": {"summary": "Against measurements on chalcogenide films and glasses, this method's mean error, and its root-mean-square error in a change, were: density 3% low and 4% (32 cases, and 1 with no value); Young's modulus 14% low and 20% (32 cases); index 7% high and 11% (18 cases); dielectric constant κ 4% high and 24% (8 cases, and 2 with no value); Tauc gap 22% low and 29% (27 cases). Over amorphous materials of all sorts, they were 1% high and 2% for 50 bond lengths, and 1% high and 13% for 53 coordination numbers. Between like materials the Tauc gap did no better than predicting no change. There were too few cases to judge dielectric constant κ. No formation energy or thermal conductivity was compared. The check didn't have the cap on the spectrum, or our DFT code's relaxation, spectra and levels, so the errors with those are untested.", "properties": {"density": {"bar": "met", "least_change_taken_as_resolved": "10%"}, "Young's modulus": {"bar": "missed, with an error in a change of 20%, against a bar of 13% and 44% for predicting no change", "least_change_taken_as_resolved": "22%"}, "refractive index": {"bar": "missed, with an error in a change of 11%, against a bar of 3.5% and 22% for predicting no change", "least_change_taken_as_resolved": "13%"}, "mean bond length": {"bar": "missed, with an error in a change of 2.7% among films, against a bar of 2% and 22% for predicting no change", "least_change_taken_as_resolved": "4%"}, "mean coordination number": {"bar": "missed, with an error in a change of 13% (15% among films), against a bar of 10% and 69% for predicting no change", "least_change_taken_as_resolved": "17%"}}, "failed": {"Tauc gap, between like materials": "an error in a change of 29%, against a bar of 9% and 24% for predicting no change"}}, "density_g_per_cm3": {"mean": 4.312, "standard_error": 0.034, "cells": 6}, "youngs_modulus_gpa": null, "refractive_index": {"mean": 3.299, "standard_error": 0.013, "cells": 6}, "static_dielectric_constant": {"mean": 14.277, "standard_error": 0.505, "cells": 2}, "tauc_gap_ev": {"mean": 1.022, "standard_error": 0.072, "cells": 6}, "mean_coordination": {"mean": 3.24, "standard_error": 0.009, "cells": 6}, "mean_bond_length_angstrom": {"mean": 2.413, "standard_error": 0.002, "cells": 6}, "formation_energy_ev_per_atom": {"mean": -0.074, "standard_error": 0.004, "cells": 6}, "reuss_lower_bound_on_youngs_modulus_gpa": null, "neighbours": {"Ge": {"Ge": {"number": 2.385, "median_distance_angstrom": 2.486}, "Se": {"number": 0.915, "median_distance_angstrom": 2.443}, "Si": {"number": 0.515, "median_distance_angstrom": 2.407}}, "Se": {"Ge": {"number": 1.113, "median_distance_angstrom": 2.443}, "Si": {"number": 1.063, "median_distance_angstrom": 2.293}}, "Si": {"Ge": {"number": 1.287, "median_distance_angstrom": 2.407}, "Se": {"number": 2.185, "median_distance_angstrom": 2.293}, "Si": {"number": 0.519, "median_distance_angstrom": 2.365}}}, "spectrum": {"note": "Near and below the gap it includes the defect states that so fast a quench leaves. There one cell's transition can dominate, and so coarse a mesh can exaggerate it. Points that those lowest transitions dominate are left out.", "photon_energy_ev": [1.0, 1.5, 2.0, 2.5, 3.0, 3.5, 4.0], "epsilon_2": [1.987, 3.274, 4.986, 7.377, 9.363, 10.883, 11.866]}, "each_cells_hse06_gap_between_levels_at_gamma_ev": [0.992, 0.481, 0.873, 0.738, 0.575, 1.304], "hse06_shift_of_the_spectrum_ev": 0.35, "each_cells_refractive_index": [3.307, 3.261, 3.352, 3.278, 3.309, 3.287], "notes_on_the_results": {"why_null": "Values of youngs_modulus_gpa and reuss_lower_bound_on_youngs_modulus_gpa that aren't known to be sound are left out.", "remarks": ["Cell 2 gave no response to a field. As VASP had left it, its gap in r²SCAN is under 0.25 eV, which is too narrow for a finite field.", "Cell 4 gave no response to a field. As VASP had left it, its gap in r²SCAN is under 0.25 eV on the spectrum's finer mesh, which is too narrow for a finite field, and its response is left out.", "HSE06's highest filled and lowest empty levels at Γ may be a defect's.", "HSE06's shift is how much further apart it puts the six levels on each side of the gap, on average, than r²SCAN does.", "Tauc's line is fitted to the cells' mean r²SCAN spectrum of independent electrons, raised by HSE06's shift, where α is 100,000 to 400,000 cm⁻¹.", "The cells that have a spectrum have a mean density of 4.312 g/cm³.", "The index depends on the place and the shape of its cut. With a linear ramp from 0.2 eV below the cut to 0.2 eV above it, in place of the cap, it would be 3.429."]}, "run_times": ["melt and quench on a learned NEP in LAMMPS, and an anneal on PET-MAD-S 1.6, 6 runs (100 atoms): 1,246 to 1,340 s each on 4 vCPUs (AMD EPYC).", "r²SCAN+rVV10 relaxation in our DFT code, 6 runs (100 atoms): 58 to 249 s each on 8 vCPUs (AMD EPYC, Intel Xeon).", "r²SCAN optical spectrum and HSE06 levels in our DFT code, 6 runs (100 atoms): 113 to 168 s each on 16 vCPUs (AMD EPYC, Intel Xeon)."]}